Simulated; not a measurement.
{"formula": "LaAgGa", "space_group": "P-6m2", "property": "electric field gradients and quadrupole couplings", "method": {"name": "r²SCAN", "program": "dft", "known_error": "In our tests on 74 crystals, 83 quadrupole couplings of various elements lay typically 10% from the measured ones, and within 25% four times in five, though small ones can be far off."}, "notes": ["The gradients are for atoms at rest. Vzz is the tensor's principal value of largest size. A coupling is the size of eQVzz/h, for the isotope's tabulated quadrupole moment Q (Stone, IAEA, INDC(NDS)-0833, 2021). A site's number counts its element's sites in the structure's order."], "caution": "Some of these results are doubtful; see the notes after them.", "structure": {"cell": {"a": 4.708, "c": 7.499}, "sites": [["La", "1a", 0, 0, 0], ["La", "1b", 0, 0, 0.5], ["Ag", "2h", "1/3", "2/3", 0.2445], ["Ga", "2i", "2/3", "1/3", 0.2799]], "relaxed_in": "r²SCAN", "starting_structure": "a calculated one from the Alexandria database"}, "values": {"sites": {"La1": {"Vzz_1e21_V_per_m2": -3.56, "asymmetry": 0.0, "isotope": "139La", "quadrupole_coupling_size_MHz": 17.7, "highest_NQR_line_MHz": 3.8}, "La2": {"Vzz_1e21_V_per_m2": 4.99, "asymmetry": 0.0, "isotope": "139La", "quadrupole_coupling_size_MHz": 24.9, "highest_NQR_line_MHz": 5.33}, "Ag": {"Vzz_1e21_V_per_m2": 20.0, "asymmetry": 0.0}, "Ga": {"Vzz_1e21_V_per_m2": 7.48, "asymmetry": 0.0, "Vzz_axis": "along c", "isotope": "69Ga", "quadrupole_coupling_size_MHz": 30.9, "highest_NQR_line_MHz": 15.5}}}, "ground_state": {"method": "r²SCAN", "program": "dft", "energy_above_hull_meV_per_atom": 24, "magnetic_order": "none"}, "notes_on_the_results": {"notes": ["By Löwdin's projections, Ga's p orbital along the axis of Vzz holds 0.71 electrons, and the two across it 0.93 each on average. These counts move charge from anions to cations, so they compare only between sites with like neighbours, and to about 0.03 electron. In our tests such counts followed large changes of a gradient, but not always those of about 10%.", "At La1, La2 and Ag, a coarser mesh of k-points may change the gradient by up to a quarter, or by 0.04 × 10²¹ V/m² where it is small.", "The remaining notes are on the crystal's structure and ground state.", "The crystal lies 24 meV per atom above another structure of this formula, one built by analogy with a form of CeAgGa, in space group Imm2."]}, "run_times": {"this_property": ["r²SCAN single point with electric field gradients, 2 runs (6 atoms): 31 s (1,764 k-points) and 50 s (3,179 k-points) on 4 vCPUs.", "r²SCAN single point (6 atoms, 847 k-points): 26 s on 4 vCPUs (AMD EPYC).", "Together these used 7.1 vCPU-minutes."]}}